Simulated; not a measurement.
{"formula": "TiNb3S6", "space_group": "P6_322", "property": "a calculation that gave no result", "of": {"calculation": "small strains"}, "method": {"name": "small strains, for the crystal as relaxed in r²SCAN", "program": "The DFT code for the ground state"}, "notes": ["The remaining notes are on the crystal's structure and ground state.", "r²SCAN can give a metal moments that are too large, or that the real one lacks, and can choose the wrong order."], "caution": "The crystal's structure or ground state is in some doubt; see the notes after the results.", "structure": {"cell": {"a": 5.794, "c": 12.528}, "sites": [["Ti", "2c", "1/3", "2/3", 0.25], ["Nb", "2a", 0, 0, 0], ["Nb", "4f", "1/3", "2/3", 0.5021], ["S", "12i", 0.0024, 0.334, 0.1255]], "relaxed_in": "r²SCAN", "starting_structure": "a calculated one from the Materials Project"}, "ground_state": {"method": "r²SCAN", "program": "dft", "energy_above_hull_meV_per_atom": 0, "magnetic_order": "ferromagnetic", "kind_of_order_is_decided_in_this_method": false}, "notes_on_the_results": {"notes": ["A strained cell's electrons did not reach self-consistency.", "The remaining notes are on the crystal's structure and ground state.", "The magnetic order is undecided, since the lowest states are too close to rank with confidence.", "The ground state's bands, in r²SCAN, touch or overlap only slightly, and that functional can close a real gap."]}, "run_times": {"this_calculation": ["r²SCAN relaxation in a fixed cell for the elastic constants, 2 runs (20 atoms, 864 k-points, spin-polarised): 21 min (5 steps) and 43 min (6 steps) on 16 vCPUs (AMD EPYC).", "r²SCAN relaxation in a fixed cell for the elastic constants, with its SCF unconverged, 4 runs (20 atoms, 864 k-points, spin-polarised): 20 to 53 min each on 16 vCPUs (AMD EPYC), summing to 2.5 h.", "Together these used 57 vCPU-hours."]}}